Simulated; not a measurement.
{"material": "amorphous C₆₆B₃₄ at 2.006 g/cm³", "nominal_atomic_percent": {"B": 34.0, "C": 66.0}, "how_its_cells_were_made": "Learned potentials (NEPs) cooled 6 melts of about 100 atoms (starting temperature 3800 to 4100 K) at 8.3 to 34 K/ps, at the stated density. Of several coolings of each, the amorphous one of lowest energy was annealed by the learned potential PET-MAD. The amorphous ones were 4 from NEP89. VASP, in r²SCAN+rVV10 without spin, then relaxed each glass's atoms at 0 K. Springs hindered gas molecules from forming while it was hot. The density is an input. So fast a quench leaves far more dangling bonds than a real film has, and the composition may really crystallise or unmix.", "cell": "Number 3 of 4. One cell's values scatter about the glass's.", "atoms_in_the_cell": {"B": 34, "C": 66}, "structure": {"method": "A learned potential's quench, last relaxed in r²SCAN+rVV10 by our DFT code.", "cubic_cell_side_angstrom": 9.866, "positions_angstrom": {"B": [[6.39, 0.56, 6.73], [0.54, 9.01, 7.19], [6.92, 5.91, 3.62], [1.26, 2.94, 1.75], [7.99, 3.99, 9.15], [4.82, 6.74, 4.94], [6.32, 8.04, 2.7], [2.36, 7.79, 5.6], [1.19, 0.18, 4.75], [8.5, 8.89, 7.36], [6.39, 7.49, 6.84], [5.3, 2.69, 2.86], [9.54, 8.88, 8.74], [8.13, 1.51, 8.34], [5.28, 0.02, 1.1], [6.13, 2.92, 1.42], [4.31, 6.46, 3.0], [2.65, 8.89, 3.03], [4.69, 2.66, 7.85], [8.84, 6.24, 7.2], [7.03, 2.08, 4.28], [7.75, 7.3, 8.94], [2.21, 7.49, 0.05], [2.08, 2.0, 8.8], [9.54, 3.98, 7.93], [0.95, 9.57, 2.49], [1.41, 5.25, 6.54], [8.91, 3.39, 3.41], [4.69, 5.13, 1.4], [3.81, 9.6, 4.23], [4.98, 8.22, 9.17], [2.41, 0.35, 1.84], [6.93, 4.3, 7.02], [8.8, 0.71, 5.98]], "C": [[1.33, 4.18, 2.73], [6.55, 2.12, 0.16], [1.1, 4.01, 7.39], [5.09, 0.23, 3.66], [3.82, 4.92, 2.76], [1.13, 7.67, 6.62], [6.98, 4.95, 0.11], [3.31, 6.56, 5.39], [1.98, 8.99, 9.53], [5.67, 6.89, 3.59], [5.76, 1.97, 6.47], [9.46, 5.93, 2.8], [1.51, 6.15, 9.77], [0.46, 6.46, 6.71], [0.68, 1.09, 3.5], [9.45, 1.83, 9.06], [0.3, 0.11, 6.01], [4.51, 1.56, 8.98], [3.6, 4.13, 5.98], [7.74, 7.6, 2.19], [3.24, 1.19, 9.31], [9.33, 1.87, 3.74], [5.67, 9.42, 2.5], [0.59, 6.95, 2.56], [7.51, 3.54, 4.1], [8.37, 1.44, 4.68], [7.83, 0.46, 7.24], [8.31, 4.74, 7.54], [0.19, 8.27, 2.06], [1.46, 1.45, 2.29], [7.12, 2.64, 8.76], [1.0, 9.64, 8.8], [9.49, 3.21, 9.5], [5.54, 1.58, 4.0], [6.44, 5.11, 5.81], [7.87, 7.48, 7.33], [2.32, 5.16, 2.78], [5.67, 9.07, 6.7], [3.46, 3.37, 7.19], [0.74, 3.67, 0.41], [8.12, 6.43, 2.86], [5.58, 6.95, 9.8], [2.49, 9.1, 4.7], [1.13, 5.01, 0.16], [4.38, 3.76, 3.54], [9.83, 4.56, 2.98], [2.83, 5.34, 5.88], [4.13, 8.87, 0.46], [6.18, 3.05, 7.6], [2.18, 3.23, 7.8], [8.64, 8.25, 9.79], [3.51, 7.54, 0.98], [8.77, 8.17, 1.32], [4.54, 6.48, 0.72], [5.15, 8.46, 7.7], [6.93, 4.72, 4.56], [5.83, 6.38, 6.03], [6.79, 6.28, 9.56], [5.51, 1.19, 0.09], [4.36, 3.51, 4.93], [2.99, 0.0, 0.34], [3.12, 7.45, 2.51], [1.95, 6.54, 2.73], [5.13, 2.31, 5.27], [0.8, 1.2, 8.96], [5.99, 4.38, 0.98]]}}, "density": {"method": "It's an input.", "g_per_cm3": 2.01}, "pressure": {"method": "The static pressure at that density, in r²SCAN+rVV10 by our DFT code.", "known_error": "It was within 1.5 GPa of VASP's in 19 films. It depends on the quench, and isn't a prediction of a deposited film's stress.", "gpa": -1.2}, "thermal_conductivity": {"method": "Calculated by the harmonic theory of Allen and Feldman, in r²SCAN+rVV10 without spin, by our plane-wave PAW DFT code. That relaxed the cell's atoms again at its volume, to 0.003 eV/Å, and found its force constants by perturbation theory, at 500 eV and the k-point (¼, ¼, ¼). They were interpolated to 4×4×4 wavevectors. The long-ranged forces of the Born charges are left out in this cell, where the filled and empty levels at that k-point, which may be a defect's, lie within 0.5 eV, and the levels there are smeared by 0.05 eV. A mode's diffusivity sums its couplings to the others by the heat flux, and we gave that sum's delta function a Gaussian's standard deviation of 2.3 meV, which is four spacings of the lower half of the modes. The modes have Bose–Einstein statistics, and the structure is frozen at every temperature. Anharmonicity, the long free paths of sound waves, any electrons' heat and a film's interfaces are left out.", "known_error": "It failed its check, and can read far too low. For 17 films of silicon nitride, silicon and carbon at room temperature, it gave a median 0.7 of the measured value, and 0.4 to 1.0 for eight in ten. It told them apart no better than one constant does. Hydrogenated silicon came out at a third of the measured value, and a bulk diamond-like carbon at under a tenth. Three carbon films read 0.8 to 1.5 at room temperature, and 0.4 to 0.9 at 100 K.", "cautions": ["Some of these results are doubtful; see the notes after them."], "at_300_k_w_per_m_k": 1.68, "along_x_y_and_z_at_300_k_w_per_m_k": [1.85, 2.03, 1.17], "by_temperature_w_per_m_k": {"100 K": 0.458, "150 K": 0.808, "200 K": 1.14, "250 K": 1.44, "300 K": 1.68, "400 K": 2.04, "500 K": 2.27, "600 K": 2.43}, "notes_on_the_results": {"cautions": ["In this cell, halving or doubling the Gaussian changes the value at 100 K by 13%."]}}, "notes_on_the_results": {"remarks": ["2 of the 6 melts ended with crystallites or stacked layers, and are left out."]}, "run_times": ["r²SCAN+rVV10 relaxation, perturbation theory and Allen–Feldman sums in our DFT code (100 atoms): 299 s on 16 vCPUs (AMD EPYC)."]}